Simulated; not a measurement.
{"formula": "MgZn7O8", "space_group": "P3m1", "property": "surface energy and band edges", "of": {"face": "(1 1 -2 0)", "termination": "half a plane of Zn4O4, with MgZn3O4 at 1.62 Å beneath it as cut"}, "method": {"name": "r²SCAN on a slab, with HSE06 for the band edges that are marked so", "program": "dft", "known_error": "In our tests on ten faces, ionisation energies were on average 0.4 eV off in HSE06 and 0.8 in r²SCAN, and up to 1.1 and 1.7 too low (MgO), and seven faces' affinities 0.3 and 0.4 eV off on average, and up to 0.9 and 1.2; the surface energy is untested."}, "notes": ["The cut leaves half of one plane on each side, and a face that ends in a whole plane can have very different values.", "The cut breaks 13.7 Zn–O (1.97 Å) bonds per nm², for the two new faces together.", "The slab is bare and stoichiometric. A learned potential (PET-OMat) chose its cut and starting positions, from which r²SCAN relaxed it, with its middle held. A reconstruction may have been missed.", "The remaining notes are on the crystal's structure and ground state.", "The gap of an oxide of Zn, Cd, In or tetravalent Sn in r²SCAN is often half the real one."], "structure": {"cell": {"a": 6.478, "c": 5.199}, "sites": [["Mg", "1a", 0, 0, 0], ["Zn", "1b", "1/3", "2/3", 0.4987], ["Zn", "3d", 0.5007, 0.4993, 0.998], ["Zn", "3d", 0.8332, 0.1668, 0.5005], ["O", "1a", 0, 0, 0.3792], ["O", "1b", "1/3", "2/3", 0.8799], ["O", "3d", 0.5001, 0.4999, 0.3796], ["O", "3d", 0.8342, 0.1658, 0.8809]], "relaxed_in": "r²SCAN", "starting_structure": "a calculated one from the Materials Project", "slab": {"atoms": 96, "thickness_A": 19.4, "surface_cell": {"a": 5.2, "b": 11.22, "gamma": 90.0}}}, "values": {"surface_energy_J_per_m2": 1.22, "ionisation_energy_eV": 6.26, "electron_affinity_eV": 4.72, "ionisation_energy_hse06_eV": 7.09, "electron_affinity_hse06_eV": 4.27, "gap_at_face_eV": 1.54, "tensile_surface_stress_averaged_over_directions_N_per_m": -0.7, "outer_atoms_move_out_from_slab_middle_A": {"O": 0.01, "Zn": -0.22}}, "ground_state": {"method": "r²SCAN", "program": "dft", "energy_above_hull_meV_per_atom": 12, "magnetic_order": "none"}, "notes_on_the_results": {"notes": ["Another cut of this face gives 1.21 J/m², as the mean of its two sides."]}, "run_times": {"this_property": ["The learned potential PET-OMat, first guess at the structure, which DFT may not use (16 atoms): 9 s on 4 vCPUs (Intel Xeon).", "The learned potential PET-OMat, screening and relaxations of candidate slabs, 3 runs (at most 128 atoms): from 43 s (1 face) to 7.8 min (12 faces) on 16 vCPUs, summing to 9.6 min.", "r²SCAN single point, 18 runs (cell with vacuum): from 20 s (48 atoms, 16 k-points) to 1.8 min (128 atoms, 8 k-points) on 16 vCPUs (AMD EPYC), summing to 14 min.", "r²SCAN single point, 8 runs: from 14 s (16 atoms, 80 k-points) to 2.9 min (80 atoms, 8 k-points, cell with vacuum) on 4 vCPUs, summing to 5.5 min.", "r²SCAN relaxation in a fixed cell, 2 runs (32 atoms, 12 k-points, cell with vacuum, 4 steps): 28 to 46 s each on 4 vCPUs.", "r²SCAN relaxation in a fixed cell, 10 runs (cell with vacuum): from 27 s (48 atoms, 12 k-points, 5 steps) to 75 s (128 atoms, 4 k-points, 5 steps) on 16 vCPUs, summing to 8.2 min.", "r²SCAN single point with band energies, 6 runs (bands at 22 k-points, cell with vacuum): from 51 s (48 atoms, 16 k-points) to 4.8 min (128 atoms, 8 k-points) on 16 vCPUs (AMD EPYC), summing to 15 min.", "r²SCAN single point with band energies, 2 runs (16 atoms, bands at 1 k-point): 12 s (60 k-points) and 12 s (48 k-points) on 4 vCPUs (AMD EPYC).", "HSE06 single point (16 atoms, 60 k-points): 14 s on 16 vCPUs (AMD EPYC).", "HSE06 single point, 6 runs (cell with vacuum): from 2.9 min (32 atoms, 6 k-points) to 33 min (80 atoms, 3 k-points) on 16 vCPUs (AMD EPYC), summing to 1.9 h.", "Together these used 43 vCPU-hours.", "These runs were for 6 cuts of its faces together."]}}